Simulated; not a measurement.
{"formula": "La2CoInO6", "space_group": "P2_1/c", "property": "orbital make-up of the electronic states", "method": {"name": "r²SCAN+U (U = 2.3 eV on Co), with Löwdin's projections of the states", "program": "our DFT code", "known_error": "In our tests on eleven compounds of Cr to Ni, VASP's U, which acts on other orbitals than our DFT code's, gave the d states 1 to 9 points more of the valence edge, in one made the lowest empty state another band's, and moved the d states' centre up by up to 0.4 eV and the anion's p down by up to 0.6 in the five where those were compared, while another choice of orbitals often changes a share by 10 to 60% of itself."}, "notes": ["Our DFT code projects the states on free atoms' orbitals, made orthogonal by Löwdin's method, and our own script averages over energy, so counts and shares are approximate.", "A shell's centre is the mean energy of the middle 80% of its filled states, over all its element's atoms, and its marks are the means around their 10% and 90% points. Its count includes its share of the bonds, so a formally empty shell has one too.", "What a shell has below the lowest energy that is counted, as in the 2s bands of N, O and F, is left out, so its count can be short.", "Energies are from the valence-band top, and states are counted down to −12 eV, or −17 for In 5s. A shell may have gaps between its marks, so its centre is a mean and needn't be a level. Weight in a distant band can pull a mark far out, and the centre too.", "The U lowers the filled states of the shell that it acts on and raises the empty ones, so these figures depend on its size.", "The shares of the highest filled and the lowest empty state are means over any states that are degenerate with them. Those within 0.3 eV can differ, since a flatter band nearby can outweigh that state.", "The rest of the states lies in shells that aren't named, such as most elements' outer s, or in no orbital, as between the atoms. Most metals' empty p shells aren't projected on, so their neighbours' counts and shares take in part of that weight.", "The d shell of La is wide enough to take in part of the neighbours' states, so its weight in the filled states can be too high.", "The f shell of La is empty in the free atom, so its count is mixed in from other states, and its weight in the filled states depends much on the projection.", "These states are calculated without spin–orbit coupling, which would split In 5p.", "The remaining notes are on the crystal's structure and ground state.", "In a compound of low-spin Fe, Co or Ni without moments, the gap in r²SCAN+U can be too wide as well as too narrow."], "structure": {"cell": {"a": 5.593, "b": 5.638, "c": 9.658, "beta": 124.84}, "sites": [["La", "4e", 0.2393, 0.0384, 0.7491], ["Co", "2a", 0, 0, 0], ["In", "2d", 0.5, 0, 0.5], ["O", "4e", 0.1507, 0.224, 0.4527], ["O", "4e", 0.2298, 0.7007, 0.4551], ["O", "4e", 0.3217, 0.0206, 0.2365]], "relaxed_in": "r²SCAN+U (U = 2.3 eV on Co)", "starting_structure": "a calculated one from the Alexandria database"}, "values": {"filled_shells": {"La 5d": {"electrons_per_atom": 1.1, "centre_eV": -2.55, "lower_mark_eV": -4.6, "upper_mark_eV": -0.7}, "La 4f": {"electrons_per_atom": 0.2, "centre_eV": -1.7, "lower_mark_eV": -3.9, "upper_mark_eV": -0.4}, "Co 3d": {"electrons_per_atom": 7.1, "centre_eV": -1.85, "lower_mark_eV": -3.9, "upper_mark_eV": -0.2}, "In 5s": {"electrons_per_atom": 0.5, "centre_eV": -5.48, "lower_mark_eV": -6.1, "upper_mark_eV": -2.4}, "In 5p": {"electrons_per_atom": 0.6, "centre_eV": -3.41, "lower_mark_eV": -4.6, "upper_mark_eV": -1.3}, "O 2p": {"electrons_per_atom": 4.9, "centre_eV": -2.12, "lower_mark_eV": -4.3, "upper_mark_eV": -0.5}}, "shares_within_0.3_eV_of_the_valence_band_top_percent": {"O 2p": 50, "Co 3d": 44, "La 5d": 2, "La 4f": 1, "the rest": 2}, "shares_within_0.3_eV_of_the_conduction_band_bottom_percent": {"Co 3d": 64, "O 2p": 17, "In 5s": 8, "La 5d": 2, "La 4f": 1, "In 5p": 1, "the rest": 8}, "shares_of_the_highest_filled_state_percent": {"O 2p": 49, "Co 3d": 46, "La 5d": 2, "La 4f": 1, "the rest": 2}, "shares_of_the_lowest_empty_state_percent": {"Co 3d": 65, "O 2p": 13, "In 5s": 10, "La 5d": 2, "La 4f": 1, "the rest": 9}}, "ground_state": {"method": "r²SCAN+U", "program": "our DFT code", "energy_above_hull_meV_per_atom": 28, "magnetic_order": "none"}, "run_times": {"this_property": ["Our DFT code, r²SCAN+U single point with density of states (20 atoms, 100 k-points, 700-point k-mesh for the density of states): 94 s on 16 vCPUs (Intel Xeon)."]}}